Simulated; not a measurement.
{"formula": "Ba2Ga6O11", "space_group": "Pnnm", "property": "point defect", "of": {"defect": "F on O's site", "site": ["O", "8h", 0.1777, 0.548, 0.1576]}, "method": {"name": "HSE06 supercell at one k-point, with the atoms held where r²SCAN left them after a search in PBEsol, and corrected for its size", "program": "VASP 6.6.1, with our DFT code for the band gap and the permittivities, and pydefect 0.10.1 for the correction"}, "notes": ["The remaining notes are on the crystal's structure and ground state.", "The gap in r²SCAN is typically 20 to 30% too narrow, by our tests."], "caution": "Some of these results are doubtful; see the notes after them.", "values": {"host_band_gap_eV": 4.54, "stable_charges": [1, -1], "transition_levels": [{"charges": "+1/-1", "above_valence_band_eV": 4.28, "below_conduction_band_eV": 0.26}]}, "structure": {"cell": {"a": 5.096, "b": 22.998, "c": 8.805}, "sites": [["Ba", "4g", 0.0335, 0.155, 0], ["Ba", "4g", 0.3936, 0.6402, 0], ["Ga", "2a", 0, 0, 0], ["Ga", "2c", 0, 0.5, 0], ["Ga", "4e", 0, 0, 0.3328], ["Ga", "8h", 0.0103, 0.4272, 0.3207], ["Ga", "8h", 0.1137, 0.2868, 0.2058], ["O", "4g", 0.0605, 0.2989, 0], ["O", "4g", 0.3275, 0.0546, 0], ["O", "4g", 0.3279, 0.456, 0], ["O", "8h", 0.0063, 0.6529, 0.3208], ["O", "8h", 0.0278, 0.7835, 0.2632], ["O", "8h", 0.1442, 0.951, 0.1633], ["O", "8h", 0.1777, 0.548, 0.1576]], "relaxed_in": "r²SCAN", "starting_structure": "a calculated one from the Materials Project"}, "ground_state": {"method": "r²SCAN", "program": "our DFT code", "energy_above_hull_meV_per_atom": 0, "magnetic_order": "none"}, "notes_on_the_results": {"notes": ["Charges from +1 to −1 were calculated, in a supercell of 152 atoms whose images lie 10.2 Å apart. There, at one mean-value k-point, away from Γ, VASP relaxed 13 defect structures with PBEsol, and then, with r²SCAN, the best at each charge that the defect held. A relaxation stops, often at its first step in the second functional, once it is predicted to gain under 4 meV more in the first or 8 meV in the second, and that gain is counted. One that runs out of steps may have up to 50 meV left. The size correction (after Kumagai and Oba) uses a static permittivity of 11.5 to 13.1 by axis. Of three sites it is on the one that is lowest at a charge of +1, by 0.22 and 0.30 eV in PBEsol. Its other charges were started only there, and on another site its levels may differ. Of the seven sites that O has, only three were calculated.", "VASP then ran HSE06 on three of the defect's structures and on the perfect cell, with the atoms held. Those are the states that were stable in r²SCAN or might become so, and the hybrid hasn't tested any other charge. The valence-band top is the perfect cell's highest level, moved by r²SCAN's step from its k-point to the true top, and the gap of 4.5 eV is HSE06's by our DFT code.", "As the Fermi level rises through the gap, the defect's charge goes from +1 to −1. (+1/−1) lies 4.28 eV above the valence-band top and 0.26 eV below the conduction-band bottom. It takes more than one electron at once (negative U), and there the charge 0 lies 0.23 eV higher by a hydrogen-like estimate.", "Counting from the valence-band top, the study from r²SCAN's energies, in the same gap, has (+1/−1) at 4.14 eV.", "At a charge of +1, it has 3 Ga at 1.89 to 2.20 Å, where O had 3 Ga at 1.82 to 1.99 Å. At a charge of −1, it has 2 Ga at 2.04 to 2.67 Å, 1 O at 2.47 Å and 2 Ba at 2.56 to 2.74 Å, where O had 3 Ga at 1.82 to 1.99 Å and 1 Ba at 2.76 Å (of which 2 Ga are now 3.30 to 4.53 Å away), and lies 2.7 Å off the site, and one O atom has moved 0.9 Å away from the defect's site.", "At a charge of −1 the extra electrons spread widely from each of the search's usual starting structures that settled in PBEsol, whose conduction band lies too low. So four distorted starting structures were relaxed again at a k-point where that band lies 0.72 eV higher. The lowest structure that kept those electrons localised was relaxed in r²SCAN at the usual k-point, and kept them there too.", "At a charge of −1 it has moved so far that it is really an interstitial beside a vacancy. Only the nearest neighbours are listed, so longer bonds may be left out.", "HSE06 often makes so wide a gap too narrow, by a few tenths of an eV or, in the widest, by over 2 eV, so levels may lie further from one edge or both than is given, and one just inside the true gap may be missed."], "on_the_method": {"known_error": "Twenty donors' levels were 0.13 eV from measured ones on average, but the eight deeper than 0.1 eV were 0.3 off and the worst 1.2."}}, "run_times": {"this_property": ["Our DFT code, r²SCAN single point (76 atoms, 15 k-points): 15 s on 16 vCPUs (AMD EPYC).", "Our DFT code, HSE06 single point with band energies (76 atoms, 6 k-points, bands at 1 k-point): 6.0 min on 32 vCPUs (Intel Xeon).", "Our DFT code, r²SCAN single point with band energies (76 atoms, 24 k-points, bands at 4 k-points): 31 s on 16 vCPUs (AMD EPYC).", "Our DFT code, r²SCAN DFPT Γ-point phonons, permittivity and Born charges with their ground state (76 atoms, 15 k-points, further k-points of its own for the field's response): 10 min on 16 vCPUs (AMD EPYC).", "pydefect, finite-size charge corrections, 18 runs: 2 to 4 s each on 4 vCPUs, summing to 50 s.", "Its runs, timed or not, include those on the perfect crystal, and the semilocal search for the defect's structures."]}}